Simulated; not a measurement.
{"formula": "YPtCu4", "space_group": "F-43m", "property": "orbital make-up of the electronic states", "method": {"name": "r²SCAN, with Löwdin's projections of the states", "program": "our DFT code", "known_error": "In our tests on 61 crystals, our DFT code and VASP agreed within 0.05 eV on a centre and 1 point on a share nine times in ten, but another choice of orbitals often changes a share by 10 to 60% of itself, and typically moves a centre by 0.1 eV, or by 0.3 for an early metal's d and 0.7 for a metal's p."}, "notes": ["Our DFT code projects the states on free atoms' orbitals, made orthogonal by Löwdin's method, and our own script averages over energy, so counts and shares are approximate.", "A shell's centre is the mean energy of the middle 80% of its filled states, over all its element's atoms, and its marks are the means around their 10% and 90% points. Its count includes its share of the bonds, so a formally empty shell has one too.", "Energies are from the Fermi level, and states are counted down to −12 eV, or −17 for Y 4d. A shell may have gaps between its marks, so its centre is a mean and needn't be a level. Weight in a distant band can pull a mark far out, and the centre too.", "Densities of states are of both spins, and are converged to about 5%, except beside narrow peaks and in dips. Those at the Fermi level are averaged over about 0.1 eV, so beside a steep edge they take in its tail.", "The d shell of Y is wide enough to take in part of the neighbours' states, so its weight in the filled states and at the Fermi level can be too high.", "These states are calculated without spin–orbit coupling, which would split Pt 5d."], "caution": "Some of these results are doubtful; see the notes after them.", "values": {"filled_shells": {"Y 4d": {"electrons_per_atom": 2.4, "centre_eV": -2.99, "lower_mark_eV": -5.6, "upper_mark_eV": -0.3}, "Pt 5d": {"electrons_per_atom": 9.2, "centre_eV": -2.93, "lower_mark_eV": -4.7, "upper_mark_eV": -1.5}, "Cu 3d": {"electrons_per_atom": 9.7, "centre_eV": -3.14, "lower_mark_eV": -4.5, "upper_mark_eV": -1.9}}, "states_at_the_fermi_level_per_eV_per_atom": 0.67, "mean_states_per_eV_per_atom_in_ranges_from_the_fermi_level": {"−1.5 to 0 eV": 0.34, "−0.3 to 0 eV": 0.49, "0 to 0.3 eV": 0.62, "0 to 1.5 eV": 0.33}, "shares_at_the_fermi_level_percent": {"Y 4d": 35, "Cu 3d": 20, "Pt 5d": 4, "the rest": 41}, "states_at_the_fermi_level_per_eV_per_atom_of_its_element": {"Y 4d": 1.41, "Pt 5d": 0.17, "Cu 3d": 0.2}}, "structure": {"cell": {"a": 7}, "sites": [["Y", "4a", 0, 0, 0], ["Pt", "4c", 0.25, 0.25, 0.25], ["Cu", "16e", 0.624, 0.624, 0.624]], "relaxed_in": "r²SCAN", "starting_structure": "a calculated one from the Alexandria database"}, "ground_state": {"method": "r²SCAN", "program": "our DFT code", "energy_above_hull_meV_per_atom": 38, "magnetic_order": "none"}, "notes_on_the_results": {"notes": ["Within 1.5 eV of the Fermi level the density of states, per eV and atom and averaged over about 0.1 eV, is highest (0.72) at +0.05 eV. It stays above half of that from −0.28 to +0.28 eV. Within 1.5 eV of the Fermi level it is lowest (0.032) at the upper end of that range.", "The rest of the states lies in shells that aren't named, such as most elements' outer s, or in no orbital, as between the atoms. At the Fermi level it is so large that the named shells are a poor description. Most metals' empty p shells aren't projected on, so their neighbours' counts and shares take in part of that weight."]}, "run_times": {"this_property": ["Our DFT code, r²SCAN single point with density of states (6 atoms, 9×9×9 k-mesh, 16×16×16 k-mesh for the density of states): 26 s on 4 vCPUs (AMD EPYC)."]}}